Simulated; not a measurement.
{"formula": "LiTiCoH6", "space_group": "F-43m", "property": "magnetocrystalline anisotropy and orbital moments", "method": {"name": "r²SCAN with spin–orbit coupling, by second variation with a local stand-in for r²SCAN's exchange–correlation kernel in the spins' response", "program": "dft", "known_error": "Our tests hardly cover such a crystal, and so don't give its error."}, "notes": ["The crystal and its order are cubic, so to second order in the coupling no direction is favoured. The fourth-order constant that is left isn't calculated.", "Orbital moments are means over a site's atoms, within atomic spheres, in second variation, and positive where parallel to the atom's spin.", "The finest k-mesh has 216 points, with 46 empty bands and a smearing of 0.05 eV.", "The remaining notes are on the crystal's structure and ground state.", "r²SCAN can choose the wrong magnetic order, or give one to a crystal that really has none.", "r²SCAN puts the magnetic metals Cr, Fe and Co too low in energy beside many of their compounds, so this crystal's energy above the hull may be too high."], "caution": "Some of these results are doubtful; see the notes after them.", "structure": {"cell": {"a": 6.21}, "sites": [["Li", "4a", 0, 0, 0], ["Ti", "4b", 0.5, 0.5, 0.5], ["Co", "4c", 0.25, 0.25, 0.25], ["H", "24g", 0.4989, 0.25, 0.25]], "relaxed_in": "r²SCAN", "starting_structure": "a calculated one, made by putting other elements into a structure from the Materials Project or the Crystallography Open Database and relaxing it with the learned potential PET-OMat"}, "values": {"anisotropy_constant_MJ_per_m3": null, "spin_magnetisation_T": 0.39, "orbital_moments_μB": {"spins along a": {"Ti": -0.01, "Co": 0.016}}}, "ground_state": {"method": "r²SCAN", "program": "dft", "energy_above_hull_meV_per_atom": 46, "magnetic_order": "ferromagnetic"}, "notes_on_the_results": {"notes": ["These values may be far off, even in sign, since it is an insulator whose Ti has 0 of one spin's d orbitals, and none of the other's, over 80% full.", "Spin–orbit coupling is added to the collinear state by second variation. In r²SCAN the spin moments within atomic spheres are Ti 0.99, Co 0.62 μB. Without spin–orbit coupling, and on a rough k-mesh, the gap is about 0.1 eV.", "The remaining notes are on the crystal's structure and ground state.", "Calculated moments can open a gap as narrow as this crystal's in one that is really a metal, as r²SCAN's do in TaSe₂, though a real gap may also be wider."]}, "run_times": {"this_property": ["r²SCAN single point with force-theorem magnetic anisotropy (9 atoms, 6×6×6 k-mesh, spin-polarised): 17 s on 4 vCPUs (Intel Xeon)."]}}